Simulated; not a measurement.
{"property": "core-level binding energies and their shifts (XPS)", "surface": "bare β-Si₃N₄(0001)", "species": "What this step leaves on the surface.", "step": "Further dissociation, on bare β-Si₃N₄(0001): first Si₂Cl₆ dissociates at its bond to SiCl₃; and in this step the fragment gives Cl to the face", "equation": "SiCl₃* → SiCl₂* + Cl*", "notation": "A star marks what is bound to the surface. SiCl₃ is trichlorosilyl.", "molecules": ["Si₂Cl₆, hexachlorodisilane (HCDS)"], "structure_from": "r²SCAN+rVV10 in our DFT code relaxed it, after a search with a learned potential. Nothing here shows that the step occurs, and the product may have lower forms.", "series": ["Core levels after a step on several surfaces: first Si₂Cl₆ dissociates at its bond to SiCl₃; and in this step the fragment gives Cl to the face, changing the surface"], "slab": "The slab was cut from the bulk crystal, with five atomic planes. Its lowest layers are held at the bulk's places, and their cut bonds are capped with H. Its top was annealed with the learned potential PET-MAD-S 1.6, and r²SCAN+rVV10 then chose among several forms. Here its cell has 47 Si, 60 N, 18 H and 6 Cl in all, on 1.50 nm², which makes 0.67 of the added species per nm². This is the cleaved face, whose threefold Si and twofold N atoms have states in the gap. The crystal's own narrow channels run straight through the slab, to its held back. The clean face is metastable, as a rearranged form of a slab of 123 atoms lies about 1.5 eV lower in r²SCAN+rVV10.", "definition": "A binding energy is the energy that takes one electron out of that atom's core shell, with the other electrons relaxed and the nuclei held, as in the main line of an X-ray photoelectron spectrum (XPS). It counts from the clean face's vacuum level, with the substrate's own lines held where they are on the clean face, as spectra are aligned in practice. A measured spectrum counts from the sample's Fermi level, and so lies several eV lower, so it's the distances between the lines here, the substrate's included, that compare with one. A shift is this line less the other, so that a positive one is a higher binding energy. Its initial-state part is the change in the depth of the shell's Kohn–Sham level without a hole, and its final-state part is the rest, which is negative where the hole is better screened. Satellites, multiplets and vibrations are left out.", "method": "Plane-wave PAW DFT in VASP 6.6.1, in r²SCAN, HSE06 and PBEsol, all on that one structure, with a cutoff of 450 eV, real-space projectors, Gaussian smearing of 0.05 eV, the Γ point, and the Coulomb kernel cut off across the vacuum. The PAW files are Si_GW, N_GW, H and Cl_GW. Each energy is the difference of two self-consistent total energies, with and without the hole (ΔSCF). The hole is spherical and has no spin, and the rest of the core is frozen. The runs have no spin. The electron leaves the slab. Our own classical correction turns the thin slab, with a hole in every cell, into a thick solid with one hole. It treats the hole as a charge in a layered dielectric (after Komsa and Pasquarello, Phys. Rev. Lett. 110, 095505, 2013), whose permittivity is the slab's own answer to a field in r²SCAN. With a hole the bands' fillings are held, with few or no empty bands, so VASP's warnings of too few bands and of their order are expected. The energy is minimised until a step gains under 3 meV, or for at most 16 steps (twice, if those still gain over 30), in PBEsol from the ground state's orbitals, and then in each other functional from the last one's. That aims at the state which grows out of the ground state, though where the hole pulls an empty level down, electrons can drift into it. Charges are Bader's, from critic2, and count the hole's own. They're only a rough guide to a shift, since a hole makes its atom's basin swell, and the border between two atoms of one element moves easily. So a species' gain of Bader electrons overstates what the hole draws from the slab, most of all where its atom is bonded to the surface. A bond here is a distance within about 0.4 Å of the sum of two covalent radii. For H that is 0.3 Å, so a line's fragment may be named without an H that bridges to the surface.", "scale": "The calculation gives only differences, so each functional is made to match one measured line of each element, which no shift depends on: Si 2p3/2 at 107.1 eV in SiH4 gas (our estimate from the 107.3 eV that Ozaki et al., 2016 give for Si 2p, which we take for the doublet's centre); Cl 2p3/2 at 207.39 eV in HCl gas (as given by Beach, 1985); N 1s at 405.52 eV in NH3 gas (as given by Jana and Herbert, 2023).", "known_errors": "Our lab check was on OH, water and small molecules on oxides, half of them on TiO₂. r²SCAN missed 14 measured shifts between two lines of one element in one sample by 0.30 eV on average, or 11% of their mean size (HSE06 by 0.31 eV and PBEsol by 0.29 eV), and by 1.1 at most, and had the right sign in 14 of the 14 of 0.2 eV or more. It missed 4 distances between lines of unlike elements by 0.34 eV on average, or 0.16% (HSE06 by 0.26 eV and PBEsol by 0.53 eV), and by 0.5 at most. That met our own marks. It had no case like this one, with such a species on this sort of substrate, so these values' errors may be larger. On the molecules by which we chose the PAW files, r²SCAN's shifts differed on average from those of all-electron PySCF, whose whole core relaxes, by 0.18 eV for Si (7%; 6 molecules; 0.11 eV in the final-state part alone), 0.09 eV for Cl (3%; 7 molecules; 0.03 eV in the final-state part alone) and 0.04 eV for N (1%; 8 molecules; 0.02 eV in the final-state part alone). In tests on a few insulators and semiconductors, a line moved by 0.03 eV on average and 0.16 at most with the holes twice as far apart, at the same coverage (21 holes, in PBEsol); by 0.03 eV on average and 0.10 at most with a thicker slab (9 holes, in PBEsol); by 0.01 eV on average and 0.08 at most with a finer k-mesh (15 holes, in PBEsol); by 0.03 eV on average and 0.13 at most with a cutoff of 600 eV and exact projectors (9 holes, in r²SCAN). Between our thin slabs of one compound, the distance of the substrate's own lines from each other varies by up to about 0.4 eV (0.7 in SrTiO₃). No shift of a surface species from a free molecule was checked against measurements, and such a one also has the error of the face's vacuum level. The lines are for this coverage, and include the field of the species in the other cells. In three PBEsol tests outside metals, a quarter of the coverage moved a line by 0.14 to 0.37 eV, or 14 to 27% of the species' change to the vacuum level. A line also depends on its structure: bonds 0.02 Å shorter moved one molecule's Hf 4f by 0.22 eV.", "doubts_on_the_structure": ["Each line's atom is described by its bonds in the structure that was used."], "substrate": {"about": "Its own lines are of a hole on one atom near the clean slab's middle, which is only 3 Å under its outermost atoms, moved by their initial-state shifts to the mean of that element's atoms there.", "binding_energy_eV": {"Si 2p3/2": {"r²SCAN": 106.81, "HSE06": 106.81, "PBEsol": 106.73}, "N 1s": {"r²SCAN": 402.64, "HSE06": 402.66, "PBEsol": 402.81}}, "standard_deviation_of_those_atoms'_levels_in_r²SCAN_eV": {"Si": 0.15, "N": 0.25}, "electronic_permittivity_in_the_slab's_middle_in_r²SCAN": 4.3, "change_of_the_vacuum_level_from_the_clean_face's_in_r²SCAN_eV": 0.43}, "lines": [{"line": "Si 2p3/2", "atom": "Si1", "which_is": "Si in Cl2Si, bonded to 2 Cl, and to 3 N of the surface", "atoms_like_it_with_itself": 1, "bond_lengths_ang": {"Cl": [2.0, 2.31], "surface N": [1.84, 1.93, 1.99]}, "height_over_the_clean_face's_outermost_heavy_atom_ang": 0.3, "binding_energy_eV": {"r²SCAN": 109.05, "HSE06": 109.19, "PBEsol": 108.84}, "shifts": [{"from": "the substrate's own line", "eV": {"r²SCAN": 2.25, "HSE06": 2.38, "PBEsol": 2.11}, "initial-state_part_in_r²SCAN_eV": 2.6, "final-state_part_in_r²SCAN_eV": -0.35}, {"from": "free Si2Cl6's Si bonded to 3 Cl and Si", "eV": {"r²SCAN": -0.13, "HSE06": -0.11, "PBEsol": -0.21}, "initial-state_part_in_r²SCAN_eV": 1.19, "final-state_part_in_r²SCAN_eV": -1.32}], "in_r²SCAN": {"bader_charge_without_and_with_the_hole_e": [2.91, 2.32], "species'_gain_of_bader_electrons_with_the_hole": 0.87, "correction_for_the_hole's_images_already_included_eV": 1.96}}, {"line": "Cl 2p3/2", "atom": "Cl2", "which_is": "Cl in Cl2Si, bonded to Si, and to Si of the surface", "atoms_like_it_with_itself": 1, "bond_lengths_ang": {"Si": [2.31], "surface Si": [2.17]}, "height_over_the_clean_face's_outermost_heavy_atom_ang": 1.5, "binding_energy_eV": {"r²SCAN": 205.85, "HSE06": 205.83, "PBEsol": 205.82}, "shifts": [{"from": "free Si2Cl6's Cl bonded to Si", "eV": {"r²SCAN": -0.61, "HSE06": -0.63, "PBEsol": -0.6}, "initial-state_part_in_r²SCAN_eV": 0.87, "final-state_part_in_r²SCAN_eV": -1.48}], "in_r²SCAN": {"bader_charge_without_and_with_the_hole_e": [-0.74, -0.05], "species'_gain_of_bader_electrons_with_the_hole": 0.24, "correction_for_the_hole's_images_already_included_eV": 2.03}}, {"line": "Si 2p3/2", "atom": "Si3", "which_is": "Si in Cl3Si, bonded to 3 Cl, and to Si of the surface", "atoms_like_it_with_itself": 1, "bond_lengths_ang": {"Cl": [2.03, 2.07, 2.09], "surface Si": [2.37]}, "height_over_the_clean_face's_outermost_heavy_atom_ang": 1.8, "binding_energy_eV": {"r²SCAN": 107.57, "HSE06": 107.68, "PBEsol": 107.49}, "shifts": [{"from": "the substrate's own line", "eV": {"r²SCAN": 0.76, "HSE06": 0.87, "PBEsol": 0.76}, "initial-state_part_in_r²SCAN_eV": 0.9, "final-state_part_in_r²SCAN_eV": -0.14}, {"from": "free Si2Cl6's Si bonded to 3 Cl and Si", "eV": {"r²SCAN": -1.61, "HSE06": -1.62, "PBEsol": -1.57}, "initial-state_part_in_r²SCAN_eV": -0.5, "final-state_part_in_r²SCAN_eV": -1.11}], "in_r²SCAN": {"bader_charge_without_and_with_the_hole_e": [2.12, 1.34], "species'_gain_of_bader_electrons_with_the_hole": 0.75, "correction_for_the_hole's_images_already_included_eV": 2.16}}, {"line": "Cl 2p3/2", "atom": "Cl4", "which_is": "Cl, bonded to Si of the surface", "atoms_like_it_with_itself": 1, "bond_lengths_ang": {"surface Si": [2.04]}, "height_over_the_clean_face's_outermost_heavy_atom_ang": 1.6, "binding_energy_eV": {"r²SCAN": 204.36, "HSE06": 204.32, "PBEsol": 204.41}, "shifts": [{"from": "free Si2Cl6's Cl bonded to Si", "eV": {"r²SCAN": -2.1, "HSE06": -2.14, "PBEsol": -2.01}, "initial-state_part_in_r²SCAN_eV": -1.09, "final-state_part_in_r²SCAN_eV": -1.01}], "in_r²SCAN": {"bader_charge_without_and_with_the_hole_e": [-0.77, 0.0], "species'_gain_of_bader_electrons_with_the_hole": 0.16, "correction_for_the_hole's_images_already_included_eV": 2.06}}, {"line": "Cl 2p3/2", "atom": "Cl5", "which_is": "Cl in Cl2Si, bonded to Si", "atoms_like_it_with_itself": 1, "bond_lengths_ang": {"Si": [2.0]}, "height_over_the_clean_face's_outermost_heavy_atom_ang": 1.9, "binding_energy_eV": {"r²SCAN": 205.33, "HSE06": 205.32, "PBEsol": 205.34}, "shifts": [{"from": "free Si2Cl6's Cl bonded to Si", "eV": {"r²SCAN": -1.13, "HSE06": -1.14, "PBEsol": -1.08}, "initial-state_part_in_r²SCAN_eV": 0.01, "final-state_part_in_r²SCAN_eV": -1.14}], "in_r²SCAN": {"bader_charge_without_and_with_the_hole_e": [-0.7, 0.02], "species'_gain_of_bader_electrons_with_the_hole": 0.22, "correction_for_the_hole's_images_already_included_eV": 2.08}}, {"line": "Cl 2p3/2", "atom": "Cl6", "which_is": "Cl in Cl3Si, bonded to Si", "atoms_like_it_with_itself": 3, "bond_lengths_ang": {"Si": [2.03]}, "height_over_the_clean_face's_outermost_heavy_atom_ang": 2.2, "binding_energy_eV": {"r²SCAN": 204.57, "HSE06": 204.55, "PBEsol": 204.59}, "shifts": [{"from": "free Si2Cl6's Cl bonded to Si", "eV": {"r²SCAN": -1.88, "HSE06": -1.91, "PBEsol": -1.83}, "initial-state_part_in_r²SCAN_eV": -0.86, "final-state_part_in_r²SCAN_eV": -1.02}], "in_r²SCAN": {"bader_charge_without_and_with_the_hole_e": [-0.73, 0.01], "species'_gain_of_bader_electrons_with_the_hole": 0.39, "range_of_the_like_atoms'_initial-state_shifts_from_this_one_eV": [-0.08, 0.21], "correction_for_the_hole's_images_already_included_eV": 2.21}}, {"line": "N 1s", "atom": "N7", "which_is": "surface N bonded to 3 Si, and to Si of the species", "atoms_like_it_with_itself": 1, "bond_lengths_ang": {"Si": [1.79, 1.84, 1.85], "species Si": [1.93]}, "height_over_the_clean_face's_outermost_heavy_atom_ang": -1.5, "binding_energy_eV": {"r²SCAN": 403.82, "HSE06": 403.88, "PBEsol": 403.94}, "shifts": [{"from": "the substrate's own line", "eV": {"r²SCAN": 1.18, "HSE06": 1.22, "PBEsol": 1.13}, "initial-state_part_in_r²SCAN_eV": 1.39, "final-state_part_in_r²SCAN_eV": -0.21}], "in_r²SCAN": {"bader_charge_without_and_with_the_hole_e": [-2.31, -1.76], "correction_for_the_hole's_images_already_included_eV": 1.87}}, {"line": "Si 2p3/2", "atom": "Si8", "which_is": "surface Si bonded to 3 N, and to Cl of the species", "atoms_like_it_with_itself": 1, "bond_lengths_ang": {"N": [1.61, 1.81, 1.81], "species Cl": [2.04]}, "height_over_the_clean_face's_outermost_heavy_atom_ang": -0.1, "binding_energy_eV": {"r²SCAN": 106.57, "HSE06": 106.59, "PBEsol": 106.49}, "shifts": [{"from": "the substrate's own line", "eV": {"r²SCAN": -0.24, "HSE06": -0.22, "PBEsol": -0.23}, "initial-state_part_in_r²SCAN_eV": -0.26, "final-state_part_in_r²SCAN_eV": 0.02}], "in_r²SCAN": {"bader_charge_without_and_with_the_hole_e": [3.02, 2.83], "correction_for_the_hole's_images_already_included_eV": 1.93}}, {"line": "Si 2p3/2", "atom": "Si9", "which_is": "surface Si bonded to 3 N, and to Cl of the species", "atoms_like_it_with_itself": 1, "bond_lengths_ang": {"N": [1.6, 1.78, 1.79], "species Cl": [2.17]}, "height_over_the_clean_face's_outermost_heavy_atom_ang": -0.3, "binding_energy_eV": {"r²SCAN": 107.19, "HSE06": 107.24, "PBEsol": 107.08}, "shifts": [{"from": "the substrate's own line", "eV": {"r²SCAN": 0.38, "HSE06": 0.43, "PBEsol": 0.36}, "initial-state_part_in_r²SCAN_eV": 0.44, "final-state_part_in_r²SCAN_eV": -0.06}], "in_r²SCAN": {"bader_charge_without_and_with_the_hole_e": [2.98, 2.76], "correction_for_the_hole's_images_already_included_eV": 1.91}}, {"line": "Si 2p3/2", "atom": "Si10", "which_is": "surface Si bonded to 3 N, and to Si of the species", "atoms_like_it_with_itself": 1, "bond_lengths_ang": {"N": [1.76, 1.77, 1.82], "species Si": [2.37]}, "height_over_the_clean_face's_outermost_heavy_atom_ang": -0.1, "binding_energy_eV": {"r²SCAN": 107.07, "HSE06": 107.15, "PBEsol": 107.01}, "shifts": [{"from": "the substrate's own line", "eV": {"r²SCAN": 0.27, "HSE06": 0.34, "PBEsol": 0.29}, "initial-state_part_in_r²SCAN_eV": 0.58, "final-state_part_in_r²SCAN_eV": -0.31}], "in_r²SCAN": {"bader_charge_without_and_with_the_hole_e": [2.35, 1.81], "correction_for_the_hole's_images_already_included_eV": 1.97}}, {"line": "N 1s", "atom": "N11", "which_is": "surface N bonded to 2 Si, and to Si of the species", "atoms_like_it_with_itself": 1, "bond_lengths_ang": {"Si": [1.7, 1.76], "species Si": [1.84]}, "height_over_the_clean_face's_outermost_heavy_atom_ang": -0.3, "binding_energy_eV": {"r²SCAN": 402.91, "HSE06": 402.96, "PBEsol": 403.07}, "shifts": [{"from": "the substrate's own line", "eV": {"r²SCAN": 0.27, "HSE06": 0.3, "PBEsol": 0.26}, "initial-state_part_in_r²SCAN_eV": 0.43, "final-state_part_in_r²SCAN_eV": -0.16}], "in_r²SCAN": {"bader_charge_without_and_with_the_hole_e": [-2.26, -1.71], "correction_for_the_hole's_images_already_included_eV": 1.94}}, {"line": "N 1s", "atom": "N12", "which_is": "surface N bonded to 2 Si, and to Si of the species", "atoms_like_it_with_itself": 1, "bond_lengths_ang": {"Si": [1.68, 1.76], "species Si": [1.99]}, "height_over_the_clean_face's_outermost_heavy_atom_ang": -0.2, "binding_energy_eV": {"r²SCAN": 403.52, "HSE06": 403.59, "PBEsol": 403.65}, "shifts": [{"from": "the substrate's own line", "eV": {"r²SCAN": 0.88, "HSE06": 0.93, "PBEsol": 0.84}, "initial-state_part_in_r²SCAN_eV": 1.24, "final-state_part_in_r²SCAN_eV": -0.36}], "in_r²SCAN": {"bader_charge_without_and_with_the_hole_e": [-2.18, -1.67], "correction_for_the_hole's_images_already_included_eV": 1.9}}], "agreement_of_the_functionals": {"shifts_whose_sign_they_agree_on": 14, "shifts_whose_sign_they_disagree_on": 0, "their_mean_span": "0.09 eV, or 9% of the shifts' mean size"}, "clean_face's_top_atoms'_binding_energies_in_r²SCAN_eV": ["N bonded to 3 Si, 0.0 Å deep: 404.16", "Si bonded to 3 N, 0.5 Å deep: 107.24", "N bonded to 2 Si, 0.2 Å deep: 401.74", "Si bonded to 4 N, 1.6 Å deep: 106.64", "N bonded to 3 Si, 1.7 Å deep: 402.12", "N bonded to 3 Si, 1.7 Å deep: 402.98"], "structure": {"about": "In Å, with z along the outward normal. The atoms with lines are numbered, and the rest of the species and the slab's nearest atoms follow.", "cell_ang": [[13.158, 0.0, 0.0], [-6.579, 11.395, 0.0], [0.0, 0.0, 21.0]], "atoms": ["Si1 0.00 0.00 0.00", "Cl2 1.74 0.89 1.23", "Si3 -0.04 4.45 1.48", "Cl4 -0.42 -3.40 1.28", "Cl5 -1.14 -0.32 1.61", "Cl6 -0.59 6.35 1.93", "N7 -0.63 -0.45 -1.76", "Si8 -1.01 -4.28 -0.46", "Si9 2.89 1.12 -0.60", "Si10 -0.93 3.38 -0.44", "N11 -0.37 1.71 -0.58", "N12 1.23 -1.47 -0.54", "Cl -1.03 3.23 2.85", "Cl 1.94 4.17 2.02", "N 3.80 2.43 -0.54", "N -0.39 -5.77 -0.57", "Si 2.88 -1.76 -0.75", "Si 0.13 1.19 -2.12", "Si 0.35 -1.93 -1.99", "N -0.58 4.21 -1.96", "N 1.83 0.96 -2.02", "N 3.80 -0.40 -0.37", "N -0.61 -3.31 -1.94", "N -2.81 -4.33 -0.34", "N -2.74 3.25 -0.32", "Si -2.46 -0.68 -1.94", "N -2.98 0.96 -2.05", "N 1.34 5.68 -0.58", "N -2.91 -1.49 -0.58", "Si 4.29 3.13 -1.96", "Si 2.77 0.93 -3.49", "Si 0.07 -6.53 -1.94", "N 3.40 -2.85 -1.94", "N 1.32 -1.88 -3.45", "N -0.41 1.94 -3.52", "N -2.82 -1.48 -3.46", "Si -1.06 -4.12 -3.44", "Si -3.64 -2.91 -0.79"]}, "run_times": ["the ground state of a slab in VASP, in PBEsol and then r²SCAN and then HSE06, with its answer to a field (131 atoms): 1,357 s on 16 vCPUs (AMD EPYC).", "a core hole of a slab in VASP, in PBEsol and then r²SCAN and then HSE06, 12 runs (131 atoms): 723 to 961 s each on 16 vCPUs (AMD EPYC, Intel Xeon)."]}